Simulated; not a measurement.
{"formula": "LaPd2Si", "space_group": "Cmcm", "property": "electric field gradients and quadrupole couplings", "method": {"name": "r²SCAN", "program": "our DFT code", "known_error": "In our tests on 74 crystals, 83 quadrupole couplings of various elements lay typically 10% from the measured ones, and within 25% four times in five, though small ones can be far off."}, "notes": ["The gradients are for atoms at rest. Vzz is the tensor's principal value of largest size. A coupling is the size of eQVzz/h, for the isotope's tabulated quadrupole moment Q (Stone, IAEA, INDC(NDS)-0833, 2021).", "The gradient at Pd is what is left of large parts that cancel. In our repeats of gradients over 0.3 × 10²¹ V/m² that passed our other checks, our DFT code's and VASP's sizes differed by over a quarter at 3 of 36 sites of Pd and 12 of 55 of Pt."], "caution": "Some of these results are doubtful; see the notes after them.", "values": {"sites": {"La": {"Vzz_1e21_V_per_m2": 17.3, "asymmetry": 0.06, "Vzz_axis": "along c", "isotope": "139La", "quadrupole_coupling_size_MHz": 86.0, "highest_NQR_line_MHz": 18.4}, "Pd": {"Vzz_1e21_V_per_m2": -4.85, "asymmetry": 0.66, "isotope": "105Pd", "quadrupole_coupling_size_MHz": 77.4, "highest_NQR_line_MHz": 21.7}, "Si": {"Vzz_1e21_V_per_m2": -0.81, "asymmetry": 0.69}}}, "structure": {"cell": {"a": 4.084, "b": 10.923, "c": 6.999}, "sites": [["La", "4c", 0, 0.0618, 0.25], ["Pd", "8f", 0, 0.3387, 0.0534], ["Si", "4c", 0, 0.7806, 0.25]], "relaxed_in": "r²SCAN", "starting_structure": "a calculated one from the Alexandria database"}, "ground_state": {"method": "r²SCAN", "program": "our DFT code", "energy_above_hull_meV_per_atom": 80, "magnetic_order": "none"}, "notes_on_the_results": {"notes": ["At Pd and Si, a coarser mesh of k-points may change the gradient by up to a quarter, or by 0.04 × 10²¹ V/m² where it is small.", "The remaining notes are on the crystal's structure and ground state.", "The crystal lies 80 meV per atom above another structure of this formula, one from OQMD in space group Cmcm too but with its atoms arranged differently."]}, "run_times": {"this_property": ["Our DFT code, r²SCAN single point with electric field gradients, 2 runs (8 atoms): 16 s (1,344 k-points) and 23 s (2,700 k-points) on 16 vCPUs (Intel Xeon)."]}}